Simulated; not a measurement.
{"material": "amorphous Si₀.₆Hf₀.₄O₂ on Ge", "family": "amorphous insulators on silicon, germanium and other cubic channels", "design": {"channel": "Ge", "host": "Si", "guest": "Hf", "share": 0.4, "nitrogen": 0}, "what": "one periodic stack of amorphous Si₀.₆Hf₀.₄O₂ and Ge(001), with two interfaces", "formula": "Hf18Ge88O106Si27", "method": "A stack is periodic, with two abrupt interfaces on Ge(001), and has no native oxide, interlayer, hydrogen or fixed charge. The insulator has just enough extra anions to take the electrons of the faces' cut bonds. The insulator was melted and quenched between the faces by the learned potential PET-MAD, with every mass set to 25 u, under restraints that keep the channel whole, its back bonds free of anions, the anions apart and the film unpolarised. Then r²SCAN relaxed it for up to about eight steps at one k-point, with the channel's inner planes held, and lined up the two sides by the potentials at their atoms. The insulator's edges are medians over 6 cells of the glass alone, which PET-MAD quenched and r²SCAN relaxed. They are from PBE0 with 1/ε∞ of exact exchange, in one snapshot of PET-MAD's zero-point and 300 K vibrations. The channel's edges are HSE06's at r²SCAN's lattice, with the valence edge raised as spin–orbit coupling raises r²SCAN's. The code is our DFT code, but for the channel's lattice and spin–orbit shift and the glass's ε∞, which are VASP's.", "check_against_measurements": {"summary": "This method failed its check, against internal photoemission from one group on 12 channels and photoemission from seven groups on silicon. Between channels, a change in the insulator's conduction edge over the channel's valence edge was 0.68 eV off (root mean square), where 0.5 was allowed and predicting no change gives 0.70. A change of insulator was 0.69 eV off for electrons, against 0.64, and 0.87 for holes, against 0.92. Without silica, both were about twice as far off as predicting no change. Against internal photoemission, the conduction edges of insulators other than silica lay 0.5 eV too low on silicon, on average, and 0.5 eV too high on germanium. Barriers for holes were 0.7 eV too high on average, and Al₂O₃'s and HfO₂'s on silicon 0.9 to 2.3 eV too high. Nine of the alloy channels weren't compared, SiGe among them. The channel's gap, which the barrier for electrons subtracts, is unchecked, as are the density, the permittivity and the bonds.", "properties": {}}, "caveats": ["The potential feels no long-range field, and it sets where the ions near the interface end up, and so the interface's dipole. Melting eight pairs again in r²SCAN moved their mean barriers by up to 0.7 eV, and the standard errors leave that out.", "A stack has a gap if r²SCAN gives it over 0.3 eV at its one k-point. The others are averaged in, and the mean is unsound if they are the majority.", "By our own rule, a cell is partly crystallised if its cations' strongest Bragg peak is over half a perfect crystal's. Glassy ones have 0.15 to 0.4 of it, and some lie between.", "The hybrid's gaps of these glasses can miss those of real films by about 2 eV either way. Silica's is 9.9 eV against a measured 8.9 (Afanas'ev and Stesmans, 2000)."], "this_stack": {"electron_barrier_ev": 3.126, "hole_barrier_ev": 4.236, "r2scan_gap_at_one_k_point_ev": 0.542}, "mean_of_all_stacks": {"electron_barrier_ev": 3.503, "hole_barrier_ev": 3.859, "percent_with_a_gap": 100.0}, "partly_crystallised": false, "strongest_bragg_peak_of_the_cations": 0.202, "mean_atom_of_the_channel_faces": {"bonds_to_insulator_anions": 2.062, "bonds_to_insulator_cations": 0.0, "bonds_along_the_face": 0.125, "share_with_under_four_bonds": 0.062}, "largest_force_left_ev_angstrom": 0.536, "quench_ps": 13.8, "structure_from_learned_potential": {"lattice_angstrom": [[11.361, 0.0, 0.0], [0.0, 11.361, 0.0], [0.0, 0.0, 33.766]], "sites_fractional": [["Ge", 0.9266, 0.9535, 0.4301], ["Ge", 0.2239, 0.1897, 0.4213], ["Ge", 0.022, 0.5192, 0.4141], ["Ge", 0.2366, 0.7357, 0.4328], ["Ge", 0.5335, 0.0191, 0.4246], ["Ge", 0.7361, 0.2339, 0.4245], ["Ge", 0.5304, 0.5424, 0.4146], ["Ge", 0.7449, 0.7384, 0.4119], ["Ge", 0.1328, 0.3606, 0.3813], ["Ge", 0.386, 0.1195, 0.3802], ["Ge", 0.1308, 0.9087, 0.3953], ["Ge", 0.3678, 0.6416, 0.379], ["Ge", 0.6302, 0.3777, 0.3809], ["Ge", 0.8673, 0.1152, 0.3811], ["Ge", 0.6228, 0.8772, 0.3767], ["Ge", 0.8816, 0.625, 0.3723], ["Ge", 0.9974, 0.2452, 0.339], ["Ge", 0.2529, 0.9972, 0.3383], ["Ge", 0.0107, 0.7652, 0.3386], ["Ge", 0.2523, 0.4968, 0.3386], ["Ge", 0.5028, 0.2538, 0.3385], ["Ge", 0.7478, 0.0007, 0.3356], ["Ge", 0.4968, 0.7536, 0.3357], ["Ge", 0.7506, 0.4968, 0.3359], ["Ge", 0.125, 0.125, 0.2944], ["Ge", 0.375, 0.375, 0.2944], ["Ge", 0.125, 0.625, 0.2944], ["Ge", 0.375, 0.875, 0.2944], ["Ge", 0.625, 0.125, 0.2944], ["Ge", 0.875, 0.375, 0.2944], ["Ge", 0.625, 0.625, 0.2944], ["Ge", 0.875, 0.875, 0.2944], ["Ge", 0.0, 0.0, 0.2523], ["Ge", 0.25, 0.25, 0.2523], ["Ge", 0.0, 0.5, 0.2523], ["Ge", 0.25, 0.75, 0.2523], ["Ge", 0.5, 0.0, 0.2523], ["Ge", 0.75, 0.25, 0.2523], ["Ge", 0.5, 0.5, 0.2523], ["Ge", 0.75, 0.75, 0.2523], ["Ge", 0.125, 0.375, 0.2103], ["Ge", 0.375, 0.125, 0.2103], ["Ge", 0.125, 0.875, 0.2103], ["Ge", 0.375, 0.625, 0.2103], ["Ge", 0.625, 0.375, 0.2103], ["Ge", 0.875, 0.125, 0.2103], ["Ge", 0.625, 0.875, 0.2103], ["Ge", 0.875, 0.625, 0.2103], ["Ge", 0.0, 0.25, 0.1682], ["Ge", 0.25, 0.0, 0.1682], ["Ge", 0.0, 0.75, 0.1682], ["Ge", 0.25, 0.5, 0.1682], ["Ge", 0.5, 0.25, 0.1682], ["Ge", 0.75, 0.0, 0.1682], ["Ge", 0.5, 0.75, 0.1682], ["Ge", 0.75, 0.5, 0.1682], ["Ge", 0.125, 0.125, 0.1262], ["Ge", 0.375, 0.375, 0.1262], ["Ge", 0.125, 0.625, 0.1262], ["Ge", 0.375, 0.875, 0.1262], ["Ge", 0.625, 0.125, 0.1262], ["Ge", 0.875, 0.375, 0.1262], ["Ge", 0.625, 0.625, 0.1262], ["Ge", 0.875, 0.875, 0.1262], ["Ge", 0.0052, 0.0001, 0.0868], ["Ge", 0.2542, 0.2519, 0.0795], ["Ge", 0.0075, 0.5034, 0.0813], ["Ge", 0.2474, 0.747, 0.0824], ["Ge", 0.5014, 0.9952, 0.0854], ["Ge", 0.742, 0.2585, 0.0861], ["Ge", 0.4985, 0.5001, 0.0824], ["Ge", 0.751, 0.7431, 0.083], ["Ge", 0.1349, 0.3849, 0.0337], ["Ge", 0.3879, 0.1177, 0.0411], ["Ge", 0.1161, 0.8773, 0.042], ["Ge", 0.393, 0.6417, 0.0408], ["Ge", 0.6326, 0.3831, 0.0377], ["Ge", 0.8883, 0.1431, 0.0528], ["Ge", 0.617, 0.8652, 0.0425], ["Ge", 0.8781, 0.6268, 0.0388], ["Ge", 0.9607, 0.2871, 0.003], ["Ge", 0.2654, 0.9784, 0.003], ["Ge", 0.9599, 0.7965, 0.9973], ["Ge", 0.2205, 0.4827, 0.9709], ["Ge", 0.5519, 0.2057, 0.0004], ["Ge", 0.7664, 0.0035, 0.0187], ["Ge", 0.4826, 0.7999, 0.9847], ["Ge", 0.8041, 0.4583, 0.9959], ["O", 0.7136, 0.5967, 0.6083], ["O", 0.3361, 0.8375, 0.9979], ["O", 0.2144, 0.8614, 0.9135], ["O", 0.5489, 0.369, 0.7837], ["O", 0.9473, 0.1348, 0.8167], ["Si", 0.2046, 0.0027, 0.9137], ["Si", 0.5195, 0.7449, 0.7685], ["O", 0.8932, 0.1202, 0.6939], ["O", 0.7721, 0.3469, 0.795], ["Hf", 0.111, 0.6231, 0.6292], ["O", 0.0284, 0.2246, 0.5093], ["O", 0.2317, 0.051, 0.9584], ["O", 0.6032, 0.8025, 0.6158], ["Si", 0.8388, 0.5836, 0.9148], ["O", 0.5157, 0.0528, 0.8825], ["O", 0.0927, 0.0105, 0.5217], ["Si", 0.5394, 0.04, 0.931], ["O", 0.091, 0.1791, 0.6574], ["Si", 0.4323, 0.2993, 0.7956], ["O", 0.8337, 0.8843, 0.8418], ["O", 0.7784, 0.0158, 0.7526], ["O", 0.6815, 0.0192, 0.9252], ["O", 0.4102, 0.58, 0.8944], ["O", 0.6304, 0.1297, 0.4425], ["O", 0.5938, 0.8219, 0.8728], ["O", 0.1548, 0.7193, 0.7829], ["O", 0.748, 0.3418, 0.9514], ["Si", 0.1388, 0.0714, 0.7748], ["Si", 0.452, 0.8734, 0.507], ["Si", 0.9711, 0.4753, 0.7033], ["Si", 0.6775, 0.3859, 0.7613], ["O", 0.2522, 0.1948, 0.4716], ["Hf", 0.4564, 0.575, 0.5086], ["O", 0.8573, 0.9158, 0.9875], ["O", 0.0852, 0.4213, 0.807], ["Si", 0.4045, 0.1001, 0.8552], ["Hf", 0.2568, 0.8445, 0.7992], ["O", 0.7537, 0.4957, 0.8886], ["O", 0.6428, 0.6389, 0.4356], ["O", 0.1148, 0.6416, 0.4223], ["O", 0.4, 0.8228, 0.7673], ["O", 0.1327, 0.9822, 0.8136], ["O", 0.266, 0.0148, 0.7553], ["O", 0.6882, 0.5242, 0.7463], ["O", 0.4583, 0.4948, 0.4581], ["Hf", 0.9846, 0.0026, 0.8529], ["O", 0.1279, 0.0648, 0.4158], ["O", 0.5704, 0.4926, 0.5406], ["O", 0.6968, 0.2707, 0.886], ["O", 0.0112, 0.9986, 0.6177], ["O", 0.5165, 0.6617, 0.8076], ["O", 0.8266, 0.7912, 0.6262], ["O", 0.5003, 0.7415, 0.5049], ["O", 0.6772, 0.3431, 0.6101], ["O", 0.6512, 0.0365, 0.8142], ["O", 0.1929, 0.7607, 0.6531], ["O", 0.1671, 0.8235, 0.5826], ["O", 0.312, 0.8749, 0.5132], ["O", 0.49, 0.9558, 0.4707], ["Si", 0.1235, 0.0847, 0.6227], ["O", 0.6976, 0.1267, 0.99], ["O", 0.4983, 0.0274, 0.611], ["O", 0.6913, 0.6928, 0.6809], ["Si", 0.6515, 0.9756, 0.7703], ["Hf", 0.2267, 0.1902, 0.5304], ["O", 0.379, 0.4798, 0.9701], ["O", 0.0692, 0.4906, 0.5351], ["Hf", 0.1193, 0.7123, 0.9104], ["O", 0.2966, 0.0715, 0.8838], ["Si", 0.6253, 0.5922, 0.7082], ["Si", 0.9002, 0.0159, 0.7271], ["O", 0.0282, 0.7188, 0.5192], ["O", 0.1269, 0.5894, 0.8618], ["Si", 0.9779, 0.6055, 0.5432], ["Si", 0.971, 0.0901, 0.5149], ["Hf", 0.7212, 0.377, 0.6683], ["O", 0.1909, 0.3004, 0.8576], ["O", 0.6349, 0.8333, 0.7722], ["O", 0.8217, 0.7111, 0.8931], ["O", 0.8246, 0.8371, 0.4434], ["O", 0.5112, 0.6747, 0.954], ["Hf", 0.4683, 0.7092, 0.8603], ["Si", 0.6819, 0.3941, 0.9114], ["Si", 0.9658, 0.2294, 0.6734], ["Si", 0.504, 0.0814, 0.5654], ["O", 0.0274, 0.0358, 0.7482], ["O", 0.9379, 0.336, 0.8726], ["Hf", 0.048, 0.5908, 0.7969], ["O", 0.2909, 0.5791, 0.5263], ["O", 0.0009, 0.7704, 0.9493], ["Si", 0.4041, 0.0578, 0.7675], ["Hf", 0.1472, 0.8456, 0.5269], ["O", 0.8711, 0.2705, 0.6399], ["Hf", 0.918, 0.3679, 0.5022], ["O", 0.406, 0.1979, 0.7629], ["O", 0.9005, 0.9003, 0.7002], ["O", 0.3947, 0.0188, 0.8151], ["O", 0.2302, 0.9935, 0.6353], ["O", 0.904, 0.6601, 0.8206], ["Si", 0.4614, 0.5463, 0.9373], ["O", 0.8537, 0.5437, 0.5305], ["Hf", 0.7898, 0.1705, 0.933], ["O", 0.7819, 0.5746, 0.9593], ["Si", 0.7095, 0.7159, 0.6338], ["O", 0.1621, 0.3893, 0.9352], ["Si", 0.1882, 0.3241, 0.811], ["O", 0.9151, 0.0348, 0.4749], ["O", 0.983, 0.6304, 0.5901], ["O", 0.2547, 0.3557, 0.5412], ["O", 0.8221, 0.3325, 0.5514], ["Hf", 0.6872, 0.9618, 0.8652], ["O", 0.3782, 0.827, 0.611], ["O", 0.8448, 0.4898, 0.6811], ["O", 0.1629, 0.2068, 0.7839], ["O", 0.2128, 0.5255, 0.5962], ["O", 0.9833, 0.541, 0.7451], ["O", 0.6211, 0.1518, 0.5579], ["O", 0.0698, 0.5275, 0.6734], ["O", 0.0761, 0.0453, 0.8989], ["O", 0.324, 0.7897, 0.8481], ["Si", 0.242, 0.8569, 0.6227], ["Hf", 0.8692, 0.9474, 0.6442], ["Si", 0.8934, 0.7569, 0.8544], ["O", 0.8798, 0.0955, 0.5508], ["O", 0.3855, 0.127, 0.5459], ["O", 0.9386, 0.1957, 0.9602], ["O", 0.5903, 0.4897, 0.6773], ["O", 0.5292, 0.0189, 0.7481], ["O", 0.1574, 0.1535, 0.5832], ["Hf", 0.7161, 0.4705, 0.5692], ["O", 0.5115, 0.9279, 0.5503], ["O", 0.5598, 0.445, 0.9279], ["Hf", 0.0867, 0.4247, 0.8832], ["O", 0.692, 0.3056, 0.7214], ["O", 0.9754, 0.5495, 0.915], ["Hf", 0.7718, 0.1878, 0.5876], ["O", 0.0214, 0.8142, 0.8658], ["O", 0.5206, 0.6673, 0.7287], ["Si", 0.2089, 0.4857, 0.5503], ["O", 0.751, 0.0564, 0.6256], ["O", 0.3146, 0.3793, 0.7964], ["O", 0.4865, 0.9245, 0.9504], ["O", 0.9913, 0.3315, 0.7057], ["Hf", 0.8357, 0.25, 0.8387], ["O", 0.4386, 0.2298, 0.839], ["O", 0.5088, 0.1677, 0.9502], ["O", 0.8356, 0.0904, 0.8797], ["O", 0.802, 0.2946, 0.4668], ["O", 0.9767, 0.4712, 0.46], ["Si", 0.5017, 0.8872, 0.6015], ["O", 0.2005, 0.6256, 0.9536]]}, "structure_after_r2scan": {"lattice_angstrom": [[11.361, 0.0, 0.0], [0.0, 11.361, 0.0], [0.0, 0.0, 33.766]], "sites_fractional": [["Ge", 0.9234, 0.9918, 0.4267], ["Ge", 0.1972, 0.1621, 0.4204], ["Ge", 0.012, 0.508, 0.4143], ["Ge", 0.2177, 0.7253, 0.4331], ["Ge", 0.5299, 0.0165, 0.4245], ["Ge", 0.7271, 0.2399, 0.4236], ["Ge", 0.5411, 0.5539, 0.4165], ["Ge", 0.7596, 0.7477, 0.4106], ["Ge", 0.1211, 0.3511, 0.382], ["Ge", 0.3764, 0.1115, 0.382], ["Ge", 0.1489, 0.8743, 0.3818], ["Ge", 0.3719, 0.6458, 0.3825], ["Ge", 0.6247, 0.384, 0.381], ["Ge", 0.8541, 0.1306, 0.3766], ["Ge", 0.6241, 0.8783, 0.3776], ["Ge", 0.8814, 0.62, 0.3721], ["Ge", 0.9962, 0.2456, 0.3362], ["Ge", 0.2553, 0.9985, 0.3355], ["Ge", 0.0085, 0.7592, 0.3372], ["Ge", 0.2549, 0.496, 0.3406], ["Ge", 0.4972, 0.2529, 0.3393], ["Ge", 0.7448, 0.998, 0.3344], ["Ge", 0.4972, 0.7523, 0.336], ["Ge", 0.7487, 0.4962, 0.3349], ["Ge", 0.125, 0.125, 0.2944], ["Ge", 0.375, 0.375, 0.2944], ["Ge", 0.125, 0.625, 0.2944], ["Ge", 0.375, 0.875, 0.2944], ["Ge", 0.625, 0.125, 0.2944], ["Ge", 0.875, 0.375, 0.2944], ["Ge", 0.625, 0.625, 0.2944], ["Ge", 0.875, 0.875, 0.2944], ["Ge", 0.0, 0.0, 0.2523], ["Ge", 0.25, 0.25, 0.2523], ["Ge", 0.0, 0.5, 0.2523], ["Ge", 0.25, 0.75, 0.2523], ["Ge", 0.5, 0.0, 0.2523], ["Ge", 0.75, 0.25, 0.2523], ["Ge", 0.5, 0.5, 0.2523], ["Ge", 0.75, 0.75, 0.2523], ["Ge", 0.125, 0.375, 0.2103], ["Ge", 0.375, 0.125, 0.2103], ["Ge", 0.125, 0.875, 0.2103], ["Ge", 0.375, 0.625, 0.2103], ["Ge", 0.625, 0.375, 0.2103], ["Ge", 0.875, 0.125, 0.2103], ["Ge", 0.625, 0.875, 0.2103], ["Ge", 0.875, 0.625, 0.2103], ["Ge", 0.0, 0.25, 0.1682], ["Ge", 0.25, 0.0, 0.1682], ["Ge", 0.0, 0.75, 0.1682], ["Ge", 0.25, 0.5, 0.1682], ["Ge", 0.5, 0.25, 0.1682], ["Ge", 0.75, 0.0, 0.1682], ["Ge", 0.5, 0.75, 0.1682], ["Ge", 0.75, 0.5, 0.1682], ["Ge", 0.125, 0.125, 0.1262], ["Ge", 0.375, 0.375, 0.1262], ["Ge", 0.125, 0.625, 0.1262], ["Ge", 0.375, 0.875, 0.1262], ["Ge", 0.625, 0.125, 0.1262], ["Ge", 0.875, 0.375, 0.1262], ["Ge", 0.625, 0.625, 0.1262], ["Ge", 0.875, 0.875, 0.1262], ["Ge", 0.0033, 0.0012, 0.087], ["Ge", 0.253, 0.2529, 0.0797], ["Ge", 0.0051, 0.5047, 0.0815], ["Ge", 0.2439, 0.7479, 0.0821], ["Ge", 0.4982, 0.9971, 0.0851], ["Ge", 0.7405, 0.2589, 0.0862], ["Ge", 0.498, 0.4988, 0.0823], ["Ge", 0.7473, 0.7448, 0.0828], ["Ge", 0.1292, 0.383, 0.0338], ["Ge", 0.3827, 0.1177, 0.0402], ["Ge", 0.112, 0.8777, 0.0416], ["Ge", 0.3951, 0.6455, 0.0413], ["Ge", 0.631, 0.3823, 0.0369], ["Ge", 0.8846, 0.1427, 0.0524], ["Ge", 0.6125, 0.8671, 0.0416], ["Ge", 0.875, 0.6276, 0.0394], ["Ge", 0.9528, 0.2865, 0.0025], ["Ge", 0.2598, 0.9785, 0.0026], ["Ge", 0.9554, 0.7952, 0.9977], ["Ge", 0.2113, 0.4819, 0.9715], ["Ge", 0.548, 0.2054, 0.0006], ["Ge", 0.7628, 0.0032, 0.019], ["Ge", 0.4744, 0.7984, 0.9851], ["Ge", 0.7998, 0.4624, 0.9976], ["O", 0.7117, 0.5879, 0.6103], ["O", 0.326, 0.8363, 0.9964], ["O", 0.2024, 0.8572, 0.913], ["O", 0.5339, 0.3661, 0.7833], ["O", 0.9367, 0.1326, 0.8166], ["Si", 0.1931, 0.9986, 0.9134], ["Si", 0.5045, 0.7417, 0.7675], ["O", 0.8815, 0.1097, 0.6924], ["O", 0.7583, 0.3435, 0.7956], ["Hf", 0.111, 0.602, 0.6297], ["O", 0.0204, 0.222, 0.5112], ["O", 0.2222, 0.0481, 0.9577], ["O", 0.5955, 0.7918, 0.6154], ["Si", 0.8279, 0.5821, 0.9146], ["O", 0.5037, 0.0522, 0.8825], ["O", 0.0787, 0.0037, 0.5206], ["Si", 0.5301, 0.04, 0.9311], ["O", 0.0822, 0.1684, 0.6575], ["Si", 0.4173, 0.296, 0.7951], ["O", 0.8195, 0.8817, 0.8412], ["O", 0.7638, 0.012, 0.752], ["O", 0.6713, 0.0179, 0.9247], ["O", 0.396, 0.5797, 0.895], ["O", 0.6283, 0.1281, 0.4405], ["O", 0.5788, 0.8218, 0.8713], ["O", 0.1426, 0.7145, 0.783], ["O", 0.7371, 0.3391, 0.9511], ["Si", 0.1243, 0.068, 0.775], ["Si", 0.4476, 0.8698, 0.5064], ["Si", 0.964, 0.4633, 0.7048], ["Si", 0.664, 0.3815, 0.7619], ["O", 0.2266, 0.1512, 0.4705], ["Hf", 0.4509, 0.5697, 0.5102], ["O", 0.852, 0.9135, 0.988], ["O", 0.0702, 0.4149, 0.8095], ["Si", 0.3921, 0.0964, 0.8548], ["Hf", 0.2434, 0.8415, 0.7981], ["O", 0.7434, 0.4933, 0.8888], ["O", 0.6574, 0.6486, 0.4363], ["O", 0.1272, 0.6105, 0.414], ["O", 0.3849, 0.8191, 0.7654], ["O", 0.1178, 0.9772, 0.8132], ["O", 0.2514, 0.0118, 0.755], ["O", 0.6755, 0.5196, 0.7469], ["O", 0.4761, 0.4957, 0.4598], ["Hf", 0.9706, 0.9998, 0.853], ["O", 0.0827, 0.9989, 0.4151], ["O", 0.563, 0.4909, 0.5436], ["O", 0.6848, 0.2692, 0.8854], ["O", 0.0027, 0.9873, 0.6181], ["O", 0.5019, 0.66, 0.807], ["O", 0.8183, 0.7863, 0.6267], ["O", 0.491, 0.7359, 0.5059], ["O", 0.6688, 0.3364, 0.611], ["O", 0.6366, 0.0331, 0.8135], ["O", 0.184, 0.7489, 0.6489], ["O", 0.1668, 0.8263, 0.5778], ["O", 0.3071, 0.8777, 0.5101], ["O", 0.4983, 0.9503, 0.4714], ["Si", 0.1151, 0.0732, 0.6228], ["O", 0.693, 0.1267, 0.9899], ["O", 0.4906, 0.0177, 0.6115], ["O", 0.6832, 0.6873, 0.6816], ["Si", 0.6362, 0.9726, 0.7696], ["Hf", 0.2155, 0.1727, 0.5302], ["O", 0.3705, 0.4859, 0.9714], ["O", 0.0619, 0.4802, 0.5359], ["Hf", 0.1065, 0.7088, 0.9103], ["O", 0.2847, 0.0669, 0.8834], ["Si", 0.6148, 0.5874, 0.7086], ["Si", 0.8866, 0.0093, 0.7272], ["O", 0.0239, 0.7094, 0.5193], ["O", 0.1165, 0.5846, 0.8609], ["Si", 0.9749, 0.5981, 0.5443], ["Si", 0.9606, 0.0893, 0.5158], ["Hf", 0.7119, 0.3705, 0.6694], ["O", 0.1804, 0.2935, 0.8583], ["O", 0.6196, 0.8304, 0.7708], ["O", 0.8078, 0.7091, 0.8927], ["O", 0.8701, 0.8447, 0.4347], ["O", 0.5054, 0.6759, 0.9528], ["Hf", 0.4548, 0.7069, 0.8598], ["Si", 0.671, 0.3916, 0.9114], ["Si", 0.9571, 0.2198, 0.6733], ["Si", 0.495, 0.0732, 0.5662], ["O", 0.0138, 0.0331, 0.7479], ["O", 0.9266, 0.3299, 0.8745], ["Hf", 0.0372, 0.5866, 0.7985], ["O", 0.2835, 0.5636, 0.5253], ["O", 0.9887, 0.768, 0.9489], ["Si", 0.3897, 0.0549, 0.7668], ["Hf", 0.1414, 0.8402, 0.5224], ["O", 0.8645, 0.2644, 0.6397], ["Hf", 0.9115, 0.3661, 0.5032], ["O", 0.3914, 0.195, 0.7623], ["O", 0.8881, 0.8917, 0.7014], ["O", 0.3817, 0.0156, 0.8144], ["O", 0.2227, 0.9829, 0.635], ["O", 0.8916, 0.6582, 0.82], ["Si", 0.4527, 0.5475, 0.9373], ["O", 0.8485, 0.5387, 0.5328], ["Hf", 0.7804, 0.1709, 0.9331], ["O", 0.7746, 0.5731, 0.9594], ["Si", 0.703, 0.709, 0.6346], ["O", 0.154, 0.3898, 0.935], ["Si", 0.1749, 0.3188, 0.8118], ["O", 0.9014, 0.0481, 0.4744], ["O", 0.9844, 0.6224, 0.5913], ["O", 0.2444, 0.3398, 0.5373], ["O", 0.8101, 0.3255, 0.5507], ["Hf", 0.6738, 0.9607, 0.8649], ["O", 0.3716, 0.8168, 0.61], ["O", 0.8369, 0.48, 0.6833], ["O", 0.1494, 0.203, 0.7842], ["O", 0.2095, 0.5035, 0.5957], ["O", 0.9784, 0.5296, 0.7463], ["O", 0.611, 0.1452, 0.5588], ["O", 0.0637, 0.5117, 0.6744], ["O", 0.0642, 0.0405, 0.8986], ["O", 0.3114, 0.7874, 0.8468], ["Si", 0.2344, 0.8483, 0.6198], ["Hf", 0.8601, 0.9418, 0.6452], ["Si", 0.8791, 0.7546, 0.854], ["O", 0.8702, 0.0895, 0.5517], ["O", 0.3763, 0.1173, 0.5465], ["O", 0.9303, 0.196, 0.9597], ["O", 0.5822, 0.4846, 0.6775], ["O", 0.5146, 0.0166, 0.7472], ["O", 0.1478, 0.1421, 0.5831], ["Hf", 0.7094, 0.4639, 0.5706], ["O", 0.5047, 0.9213, 0.5505], ["O", 0.5486, 0.4445, 0.9272], ["Hf", 0.0761, 0.4197, 0.8831], ["O", 0.6796, 0.3001, 0.7222], ["O", 0.9652, 0.5498, 0.9135], ["Hf", 0.7618, 0.1817, 0.5882], ["O", 0.0071, 0.8103, 0.8659], ["O", 0.5082, 0.6623, 0.728], ["Si", 0.2028, 0.4694, 0.5493], ["O", 0.7418, 0.0495, 0.6255], ["O", 0.2995, 0.3763, 0.7963], ["O", 0.4779, 0.9254, 0.9513], ["O", 0.9815, 0.3188, 0.7068], ["Hf", 0.8253, 0.2474, 0.8392], ["O", 0.424, 0.2264, 0.8383], ["O", 0.5029, 0.168, 0.9505], ["O", 0.8231, 0.0891, 0.879], ["O", 0.8016, 0.292, 0.4654], ["O", 0.9722, 0.4736, 0.4622], ["Si", 0.4948, 0.878, 0.6013], ["O", 0.1855, 0.6242, 0.9546]]}, "definitions": "The barrier for holes is the channel's valence edge less the insulator's, and that for electrons is the insulator's conduction edge less the channel's. By our own rule, the glass's valence edge passes over one filled level for every 20 anions, which in oxides usually puts it 0.2 to 0.7 eV under the highest, and with nitrogen can put it further. Its conduction edge passes over up to as many empty levels that are spread over fewer than ten atoms.", "run_times": ["r²SCAN and HSE06 on the channel's crystal in our DFT code (8 atoms): 44 s on 16 vCPUs (Intel Xeon).", "melt, quench and vibrations of the glass with PET-MAD, 6 runs (105 atoms): 2,410 to 2,754 s each on 4 vCPUs (AMD EPYC).", "r²SCAN relaxation of the glass in our DFT code, 6 runs (105 atoms): 123 to 707 s each on 16 vCPUs (AMD EPYC, Intel Xeon).", "levels of the glass in our DFT code, once with HSE06 and twice with dielectric-dependent PBE0, 6 runs (105 atoms): 325 to 522 s each on 16 vCPUs (AMD EPYC).", "melt and quench of the insulator on the channel with PET-MAD, 10 runs (239 atoms): 685 to 4,599 s each on 16 vCPUs (AMD EPYC, Intel Xeon).", "r²SCAN relaxation of the stack in our DFT code, 10 runs (239 atoms): 248 to 460 s each on 16 vCPUs (AMD EPYC, Intel Xeon)."]}